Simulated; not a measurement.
{"formula": "LaSe2", "space_group": "P4/nmm", "property": "electric field gradients and quadrupole couplings", "method": {"name": "r²SCAN+rVV10", "program": "dft", "known_error": "In our tests on 74 crystals, 83 quadrupole couplings of various elements lay typically 10% from the measured ones, and within 25% four times in five, though small ones can be far off."}, "notes": ["The gradients are for atoms at rest. Vzz is the tensor's principal value of largest size. A coupling is the size of eQVzz/h, for the isotope's tabulated quadrupole moment Q (Stone, IAEA, INDC(NDS)-0833, 2021). A site's number counts its element's sites in the structure's order.", "The remaining notes are on the crystal's structure and ground state.", "A real form can lie above another if it is made at high pressure or temperature. DFT can also misrank two forms, as r²SCAN puts rutile above anatase, and hcp Co above bcc."], "caution": "Some of these results are doubtful; see the notes after them.", "structure": {"origin_choice": 2, "cell": {"a": 4.213, "c": 8.636}, "sites": [["La", "2c", 0.25, 0.25, 0.2754], ["Se", "2a", 0.75, 0.25, 0], ["Se", "2c", 0.25, 0.25, 0.6345]], "relaxed_in": "r²SCAN+rVV10", "starting_structure": "a calculated one from the Materials Project"}, "values": {"sites": {"La": {"Vzz_1e21_V_per_m2": -1.65, "asymmetry": 0.0, "Vzz_axis": "along c (towards a neighbouring Se)", "isotope": "139La", "quadrupole_coupling_size_MHz": 8.23, "highest_NQR_line_MHz": 1.76}, "Se1": {"Vzz_1e21_V_per_m2": -25.3, "asymmetry": 0.0}, "Se2": {"Vzz_1e21_V_per_m2": -5.73, "asymmetry": 0.0}}}, "ground_state": {"method": "r²SCAN+rVV10", "program": "dft", "energy_above_hull_meV_per_atom": 35, "magnetic_order": "none"}, "notes_on_the_results": {"notes": ["At Se1 and Se2, a coarser mesh of k-points may change the gradient by up to a quarter, or by 0.04 × 10²¹ V/m² where it is small.", "The remaining notes are on the crystal's structure and ground state.", "The crystal lies 35 meV per atom above another structure of this formula, one from the Materials Project in space group P2_1/c."]}, "run_times": {"this_property": ["r²SCAN+rVV10 single point with electric field gradients (6 atoms, 2,560 k-points): 11 s on 16 vCPUs (AMD EPYC).", "r²SCAN+rVV10 single point with electric field gradients (6 atoms, 1,210 k-points): 21 s on 4 vCPUs (AMD EPYC).", "Together these used 4.3 vCPU-minutes."]}}